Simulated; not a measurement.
{"formula": "MnVO4", "space_group": "Pc", "property": "magnetic ground state among collinear orders", "method": {"name": "r²SCAN+U (U = 1.7 eV on Mn and 1 eV on V)", "program": "dft", "known_error": "On oxides and halides with a U in our tests, it told rightly whether a magnet has a net moment or is an antiferromagnet in 158 of 184, missed measured ordered moments by 0.3 μB on average, and gave an order to 10 of 11 that really have none. Its competing phases and elements may have used any of our builds. Put on one zero, their energies agreed within 0.13 meV per atom in nine of ten, but about one magnetic run in fifty ended in another state."}, "notes": ["The moments are spins alone, and a site's is that within a sphere whose radius is about 0.4 of its atom's shortest bond.", "A label such as O4 counts that element's sites, in the structure's order.", "In our tests on oxides, the gap in r²SCAN with a U missed measured ones by 0.5 eV on average, and was about as often too wide as too narrow.", "With a U, an order of the d orbitals can distort a crystal far more than it really does."], "caution": "Some of these results are doubtful; see the notes after them.", "values": {"magnetic_order": "ferromagnetic", "kind_of_order_is_decided_in_this_method": true, "net_moment_μB_per_formula_unit": 4.0, "magnetisation_T": 0.77, "site_moments_μB": {"Mn": 3.31, "V": 0.18, "O4": -0.05, "O2": -0.03, "O3": -0.03}, "list_of_orders_from_another_structure_or_filling": [{"order": "parallel spins", "energy_meV_per_magnetic_atom": 0}, {"order": "spins opposed in none of the Mn–Mn pairs at 3.52 Å, all at 4.93 Å and none at 5.47 Å", "energy_meV_per_magnetic_atom": 18.7}, {"order": "spins opposed in half of the Mn–Mn pairs at 3.52 Å, none at 4.93 Å and none at 5.47 Å", "energy_meV_per_magnetic_atom": 27}, {"order": "spins opposed in half of the Mn–Mn pairs at 3.52 Å, none at 4.93 Å and all at 5.47 Å", "energy_meV_per_magnetic_atom": 27}, {"order": "spins opposed in all of the Mn–Mn pairs at 3.52 Å, none at 4.93 Å and none at 5.47 Å", "energy_meV_per_magnetic_atom": 47}]}, "structure": {"cell": {"a": 4.818, "b": 4.45, "c": 5.654, "beta": 93.32}, "sites": [["Mn", "2a", 0, 0.243, 0], ["V", "2a", 0.4967, 0.2454, 0.6546], ["O", "2a", 0.1894, 0.0238, 0.7176], ["O", "2a", 0.3381, 0.4908, 0.971], ["O", "2a", 0.6563, 0.0019, 0.9714], ["O", "2a", 0.8077, 0.4576, 0.7517]], "relaxed_in": "r²SCAN+U (U = 1.7 eV on Mn and 1 eV on V)", "starting_structure": "a calculated one from the Alexandria database"}, "ground_state": {"method": "r²SCAN+U", "program": "dft", "energy_above_hull_meV_per_atom": 43}, "notes_on_the_results": {"notes": ["By their coarse meshes of k-points, the list's energies can be several meV off.", "The runs in the list of orders had another structure, spin state or filling of the orbitals than the ground state, so their energies don't measure the coupling of its spins.", "The crystal's relaxation began in space group Pnc2 with 12 atoms in the primitive cell, and didn't keep that symmetry.", "Another structure of this formula, one from the Materials Project in space group Imma, lies 38 meV per atom below the crystal.", "This is the lowest state found from 18 collinear starts. The list's distances and energies, per Mn, are from rougher runs with fewer k-points, on the structure to which parallel spins first relaxed. With the two compared states relaxed and with the full k-points, the best other state (spins opposed in all of the pairs at 3.52 Å, none at 4.93 Å and none at 5.47 Å) lies 17.0 meV per Mn higher. The gap depends on the magnetic order: on the k-points of the final runs in r²SCAN+U, an order with opposed spins at +17.0 meV per Mn has a gap about 0.5 eV wider than the given order's. The list leaves out further states, from +29 up. In the list, the state at 0 is a metal.", "Parallel spins gain 32 meV per Mn by a distortion that changes the crystal's symmetry, to which an opposed order led, and the comparison allows for that.", "The electrons with a U may settle in several states, and this is the lowest that a search found in this cell. The orbitals with a U have less symmetry than the starting structure, and the atoms were free to follow."]}}